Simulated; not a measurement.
{"formula": "ZrPdCuAl", "space_group": "P-3m1", "property": "relaxed structure and formation energy", "method": {"name": "r²SCAN", "program": "dft", "known_error": "On alloys and other crystals with few anions or none in our tests, it missed measured formation enthalpies by 0.05 eV per atom and volumes by 1.5% on average. Its competing phases and elements may have used any of our builds. Put on one zero, their energies agreed within 0.13 meV per atom in nine of ten, but about one magnetic run in fifty ended in another state."}, "notes": ["A learned potential took the relaxation's first steps, and DFT finished it. No distortion of lower symmetry was looked for, except any that an order of spins or orbitals brings, so the crystal may be unstable against one.", "The hull is built from a list of measured and predicted phases of these elements, in the same method. Most of those were relaxed by a learned potential and then loosely by DFT, which in a few left the potential's cell as it was.", "In our tests the cohesive energies of 22 transition metals missed by 0.4 eV per atom on average, and a compound carries its elements' errors in proportion.", "The states at the Fermi level are averaged over about 0.1 eV.", "A label such as Al1 counts that element's sites, in the structure's order.", "The formation energy is relative to ω-Zr (lower in r²SCAN than its usual form), fcc Pd (ferromagnetic in r²SCAN, unlike the real metal; the moments lower that metal by about 10 meV per Pd atom), fcc Cu and fcc Al.", "Our list of phases has no other structure of this formula, so none was compared."], "structure": {"cell": {"a": 4.245, "c": 8.323}, "sites": [["Zr", "2d", "1/3", "2/3", 0.2442], ["Pd", "2d", "1/3", "2/3", 0.5899], ["Cu", "2d", "1/3", "2/3", 0.9172], ["Al", "1a", 0, 0, 0], ["Al", "1b", 0, 0, 0.5]], "relaxed_in": "r²SCAN", "before_relaxation": {"source": "a calculated one from the Open Quantum Materials Database", "space_group": "P-3m1", "cell": {"a": 4.282, "c": 8.323}, "sites": [["Zr", "2d", "1/3", "2/3", 0.244], ["Pd", "2d", "1/3", "2/3", 0.5897], ["Cu", "2d", "1/3", "2/3", 0.9158], ["Al", "1a", 0, 0, 0], ["Al", "1b", 0, 0, 0.5]]}}, "values": {"formation_energy_eV_per_atom": -0.607, "energy_above_hull_meV_per_atom": 28, "cohesive_energy_eV_per_atom": 4.93, "band_gap_eV": 0.0, "states_at_fermi_level_per_eV_per_atom": 0.51, "unenhanced_sommerfeld_coefficient_mJ_per_K2_per_mol_of_atoms": 1.2, "density_g_per_cm3": 7.37, "volume_Å3_per_atom": 16.24, "magnetic_order": "none", "dimensions_of_bonding": 3, "is_polar": false, "nearest_neighbours_Å": {"Cu–Al": 2.55, "Pd–Al": 2.56, "Zr–Cu": 2.72}, "neighbours": {"Zr": "4 Cu (1 at 2.72 and 3 at 2.79 Å), 4 Pd (3 at 2.81 and 1 at 2.88 Å) and 6 Al (3 at 3.18 and 3 at 3.25 Å)", "Pd": "3 Al at 2.56 Å, 1 Cu at 2.72 Å, 4 Zr (3 at 2.81 and 1 at 2.88 Å) and 3 Pd at 2.87 Å", "Cu": "3 Al at 2.55 Å, 4 Zr (1 at 2.72 and 3 at 2.79 Å), 1 Pd at 2.72 Å and 3 Cu at 2.81 Å", "Al1": "6 Cu at 2.55 Å and 6 Zr at 3.18 Å", "Al2": "6 Pd at 2.56 Å and 6 Zr at 3.25 Å"}, "lowest_mixture_of_other_formulas": [{"formula": "Zr3PdCu2Al3", "space_group": "P-62m", "share_of_atoms": 0.375, "formation_energy_eV_per_atom": -0.611, "structure_is_from": "OQMD"}, {"formula": "Zr6Pd16Al7", "space_group": "Fm-3m", "share_of_atoms": 0.345, "formation_energy_eV_per_atom": -0.877, "structure_is_by_analogy": true}, {"formula": "Zr6Cu16Al7", "space_group": "Fm-3m", "share_of_atoms": 0.173, "formation_energy_eV_per_atom": -0.39, "structure_is_from": "the Materials Project"}, {"formula": "ZrPdCu4", "space_group": "F-43m", "share_of_atoms": 0.107, "formation_energy_eV_per_atom": -0.342, "structure_is_from": "OQMD"}], "energy_above_that_mixture_meV_per_atom": 28}, "notes_on_the_results": {"notes": ["No lower state came from starting with parallel or opposed spins."]}, "run_times": {"relaxation_and_ground_state": ["The learned potential PET-MAD, first guess at the structure, which DFT may not use (8 atoms): 15 s on 4 vCPUs (Intel Xeon).", "r²SCAN single point, 9 runs (8 atoms): from 9 s (375 k-points, light settings) to 24 s (882 k-points) on 4 vCPUs (Intel Xeon), summing to 2.4 min.", "r²SCAN single point, 4 runs (16 atoms, spin-polarised, light settings): from 5 s (225 k-points) to 30 s (250 k-points) on 16 vCPUs, summing to 58 s.", "r²SCAN relaxation, 2 runs (8 atoms): 8 s (375 k-points, 5 steps) and 25 s (882 k-points, 4 steps) on 16 vCPUs (Intel Xeon).", "r²SCAN single point with band energies (8 atoms, 405 k-points, bands at 212 k-points): 19 s on 16 vCPUs (Intel Xeon).", "Together these used 40 vCPU-minutes."]}}